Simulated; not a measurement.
{"formula": "ZrNbMn2", "space_group": "P4/mmm", "property": "magnetic ordering temperature, exchange couplings and magnons", "method": {"name": "r²SCAN linear response, with a classical Monte Carlo", "program": "The DFT code and UppASD 6.0.2"}, "notes": ["The spins are turned slightly, with all the electrons free to relax, and the energy is mapped on E = −Σ J e·e over pairs of unit vectors, so a positive J favours parallel spins.", "The Curie–Weiss temperature is much rougher than an ordering temperature, and can have the wrong sign where couplings compete.", "A coupling's neighbours are the number of such pairs that an atom of its first site has, on average.", "The remaining notes are on the crystal's structure and ground state.", "r²SCAN can give a metal moments that are too large, or that the real one lacks, and can choose the wrong order.", "r²SCAN's large moments on Mn made several metals' volumes over 5% too large in our tests."], "caution": "Some of these results are doubtful; see the notes after them.", "values": {"curie_temperature_K": 1380, "mean_field_temperature_K": 1730, "curie_weiss_temperature_K": 1730, "model_keeps_the_order": true, "magnon_bandwidth_meV": 732, "mean_spins_with_what_they_induce_μB": {"Mn": 1.98}, "chief_couplings": [{"pair": "Mn–Mn", "distance_Å": 2.92, "neighbours": 1, "J_meV": 90.1}, {"pair": "Mn–Mn", "distance_Å": 3.19, "neighbours": 4, "J_meV": 47.1}, {"pair": "Mn–Mn", "distance_Å": 3.94, "neighbours": 1, "J_meV": 62.6}, {"pair": "Mn–Mn", "distance_Å": 5.37, "neighbours": 4, "J_meV": 6.6}, {"pair": "Mn–Mn", "distance_Å": 5.99, "neighbours": 4, "J_meV": -6.6}, {"pair": "Mn–Mn", "distance_Å": 6.37, "neighbours": 4, "J_meV": 13.6}]}, "structure": {"cell": {"a": 3.185, "c": 6.861}, "sites": [["Zr", "1a", 0, 0, 0], ["Nb", "1b", 0, 0, 0.5], ["Mn", "2h", 0.5, 0.5, 0.2875]], "relaxed_in": "r²SCAN", "starting_structure": "a calculated one from the Alexandria database"}, "ground_state": {"method": "r²SCAN", "program": "dft", "energy_above_hull_meV_per_atom": 157, "magnetic_order": "ferrimagnetic"}, "notes_on_the_results": {"notes": ["In this calculation it is a metal. The moments on Zr (0.82 μB) and Nb (1.25 μB) count as induced, and not as spins. Induced moments are by Hirshfeld's partitioning.", "All of one atom's couplings add up to: Mn +448 meV. The model fades them out between 12 and 24 Å, and each sum is of the faded ones, though the chief couplings are given whole.", "In the model this order is stable against every small turn, so no spiral, canting or other order lies lower.", "The magnons are from linear spin-wave theory without anisotropy, and the stiffness D of ħω = Dq² is 1270 meV Å², the geometric mean of three principal values that run from 1000 to 1400. That is an exchange stiffness A of 29 pJ/m. But the long waves depend too much on distant couplings for that to be given as a value. The higher magnons would be broadened by the electrons' spin flips.", "The response is on a k-mesh of 1,694 points, with a smearing of 0.1 eV.", "A metal's distant couplings converge slowly. In our test on 142 metals of up to 16 atoms, by the force theorem, a k-mesh 1.5 times as fine, with the couplings faded out by 36 Å, changed the mean-field temperature by a median 1%. It changed those stiffnesses and magnon speeds that we would give as values by a median 3%, and one in ten by over 14%, and it reversed the order's stability against small turns in 9 of the metals.", "The remaining notes are on the crystal's structure and ground state.", "Another structure of this formula, one built by analogy with a form of ZrNbTc₂, in space group I4/mmm, lies 30 meV per atom below the crystal."]}, "run_times": {"this_property": ["r²SCAN single point (4 atoms, 196 k-points, spin-polarised, light settings): 11 s on 4 vCPUs (Intel Xeon).", "r²SCAN single point with exchange couplings (4 atoms, 1,694 k-points, spin-polarised): 80 min on 4 vCPUs (Intel Xeon).", "UppASD, classical Heisenberg Monte Carlo temperature scan with the model's ground state and spin waves (2 spins and 1,685 couplings per cell, supercells of some thousands of spins): 5.1 min on 4 vCPUs (AMD EPYC).", "Together these used 5.7 vCPU-hours."]}}